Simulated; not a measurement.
{"material": "amorphous SiO₂/largely crystalline HfO₂ with an oxide layer of 50% Ga and 50% Ta", "family": "dipole layers between amorphous silica and largely crystalline hafnia", "design": {"dopant": "Ta", "codopant": "Ga", "share": 50}, "added_cations_1e14_per_cm2": {"Ga": 3.63, "Ta": 3.63}, "method": "Learned potentials made this structure. NEP89 quenched the two films, and PET-MAD relaxed them, and then, with every mass set to 25 u, melted the middle of the stack at 5000 K, held it at 3200 K for 4.5 ps, cooled it to 1400 K in 9 ps and then to 100 K, and relaxed it. r²SCAN at 500 eV (PAW, Γ point, dipole correction) then relaxed it for up to 12 steps, towards 0.12 eV/Å. Atoms tagged 0 stayed where the potentials put them, and those tagged 2 moved as one body. The undoped stacks' and crystalline oxides' values were calculated beforehand in the DFT code, with the same PAW files. A threshold shift is the vacuum step of a blank, which is the same stack with a layer of HfO₂, less this stack's.", "check_against_measurements": "This method missed its check: for six elements, differences between mean shifts were 0.32 V off, where 0.25 was allowed and predicting no change gives 0.44. That supports a large change's direction, and not its size. The other quantities are unchecked. No measured shift was compared for Ga.", "limits": "There is no silicon channel, gate metal or fixed charge, and the layer was put at the interface by hand. The potentials have no explicit long-range electrostatics. PET-MAD's energies favour large dipoles more than r²SCAN's do, so it probably exaggerates differences between layers. The slab's free faces can set its gap. The melt's height is fixed by an assumed volume for each oxide, which the added thickness mostly repeats.", "note": "This is one small glass. Its step scatters from glass to glass by 0.6 to 1.2 V, depending on the layer, so only the mean of many is a prediction. A state's shares are as the DFT code divides it among the atoms, and another division would give other shares.", "zero_of_the_shifts": "The blank only adds HfO₂ to HfO₂, which should shift nothing, yet its vacuum step lies 0.26 ± 0.05 V from that of the stack with no layer, for an unknown cause. So the zero of these shifts is unsure by about that much, and those from the blank were mostly more negative than the measured ones.", "threshold_shift_of_all_cells_V": {"mean": 0.022, "standard_error": 0.058, "cells": 127, "mean_from_the_stack_with_no_layer": 0.29}, "r2SCAN": {"vacuum_step_hafnia_less_silica_eV": -1.343, "slab_gap_eV": 4.043, "highest_filled_state_shares": {"O": 0.95, "Si": 0.0, "Hf": 0.05, "Ta": 0.0, "Ga": 0.0}, "lowest_empty_state_shares": {"O": 0.35, "Si": 0.0, "Hf": 0.11, "Ta": 0.51, "Ga": 0.02}, "threshold_shift_V": -0.275, "largest_force_left_eV_per_angstrom": 0.084, "dopants": {"Ga": {"effective_coordination_number": 3.98, "oxygen_bond_angstrom": 1.851, "share_of_its_oxygens_on_Si": 0.5, "share_of_its_oxygens_on_Hf": 0.57}, "Ta": {"effective_coordination_number": 4.87, "oxygen_bond_angstrom": 1.915, "share_of_its_oxygens_on_Si": 0.4, "share_of_its_oxygens_on_Hf": 0.65}}, "Si_O_Si_bridges": 37, "oxygens_on_one_Si": 22, "O_O_bonds": 0}, "structure_from_the_learned_potentials": {"cell_angstrom": [10.5, 10.5, 30.0], "elements": "O O O O O O Si Si O Si Si O Si Si O O O Si O O O O O Si O Si O O O O O O Si O O Si Si Si O Si O O O O Si O O O Si O O Si Si Si O Si O O O Si O Si O O O Si O O O Si O O O Hf O Hf O O Hf O O O O O Hf Hf O O O O O O Hf O Hf O O O O Hf O O O O O O Hf Hf Hf Hf O O Hf O O O Hf Hf O O O Hf O O O Hf Hf Hf O Hf O O O Hf Hf O O Hf O O O O O Hf Ta Ga O O O O Ta Ga O O O Ga Ga O Ta O O O O Ta O O O O", "tags": "010010110101110000001111100001100101110110010101000011100010001111111111211221122212122212112112111122211112121122222122212122222121121112112111111111111111111111111111", "positions_angstrom": [[6.141, 8.973, 7.768], [10.395, 3.408, 12.7], [9.391, 1.949, 9.528], [10.166, 5.298, 6.722], [0.876, 7.796, 10.392], [6.963, 2.756, 8.88], [8.348, 3.194, 9.654], [9.954, 9.188, 19.69], [1.742, 6.793, 5.95], [4.768, 8.637, 10.789], [8.683, 5.002, 7.328], [8.959, 0.274, 11.58], [8.781, 3.351, 12.742], [3.478, 9.176, 19.835], [5.403, 3.307, 6.922], [3.148, 7.397, 8.126], [1.824, 9.548, 8.451], [3.17, 6.574, 6.722], [3.683, 3.306, 8.9], [4.172, 9.455, 9.517], [6.402, 8.556, 11.011], [8.31, 2.109, 13.706], [8.867, 7.315, 11.14], [3.437, 3.388, 10.509], [4.331, 7.091, 10.587], [0.199, 6.823, 6.472], [8.494, 9.266, 7.044], [4.538, 7.1, 5.993], [6.724, 8.22, 5.472], [3.931, 2.019, 11.186], [2.1, 4.452, 13.556], [7.877, 6.436, 7.106], [0.592, 8.653, 9.038], [1.909, 3.752, 10.981], [10.077, 9.801, 9.521], [9.03, 0.399, 10.01], [10.427, 7.317, 11.612], [6.73, 8.346, 14.393], [7.638, 0.006, 9.282], [7.315, 7.32, 11.59], [4.038, 9.152, 12.138], [3.407, 5.007, 6.973], [8.854, 4.558, 8.901], [0.458, 5.826, 11.987], [5.357, 8.448, 6.411], [8.195, 4.554, 13.737], [4.016, 9.436, 6.753], [7.413, 7.865, 15.815], [8.147, 7.855, 6.262], [7.968, 3.675, 6.642], [6.979, 1.038, 6.935], [7.304, 10.127, 7.755], [4.987, 1.739, 12.39], [5.184, 5.749, 10.369], [6.236, 0.876, 11.944], [4.506, 4.257, 7.889], [0.11, 7.644, 7.874], [5.345, 5.358, 8.802], [7.252, 7.356, 13.215], [3.329, 9.028, 8.201], [9.567, 7.525, 5.494], [6.842, 2.643, 7.27], [8.153, 3.453, 11.261], [5.747, 7.15, 18.279], [1.94, 9.41, 14.175], [0.278, 9.274, 14.144], [4.353, 4.587, 11.092], [5.354, 2.091, 18.538], [6.644, 5.948, 11.04], [1.117, 4.38, 12.243], [0.017, 8.238, 12.933], [10.024, 0.168, 13.984], [10.328, 3.579, 24.526], [0.195, 4.229, 17.751], [7.315, 5.029, 16.125], [10.326, 10.27, 23.0], [5.077, 9.151, 22.713], [7.053, 5.016, 20.782], [5.214, 6.084, 20.142], [5.076, 6.429, 22.514], [5.077, 3.9, 22.704], [6.825, 3.58, 24.523], [3.281, 10.391, 20.912], [8.576, 9.155, 22.708], [5.158, 1.328, 20.397], [6.826, 5.018, 22.994], [10.329, 6.386, 24.466], [10.324, 1.136, 24.477], [6.855, 2.278, 20.64], [1.576, 9.15, 22.709], [2.28, 4.204, 16.746], [10.104, 7.73, 20.415], [1.576, 7.677, 24.097], [4.638, 8.099, 20.257], [3.511, 3.28, 18.442], [8.578, 3.905, 22.711], [8.49, 6.97, 18.142], [3.257, 5.582, 20.789], [10.186, 2.346, 20.635], [5.429, 0.865, 16.954], [5.084, 1.179, 22.516], [8.577, 6.432, 22.511], [3.324, 8.826, 24.528], [6.345, 10.175, 20.746], [10.342, 5.743, 16.203], [8.768, 0.565, 16.545], [6.292, 3.765, 14.717], [1.577, 2.431, 24.102], [8.631, 9.258, 17.032], [5.076, 7.679, 24.1], [1.006, 6.043, 18.455], [3.526, 1.832, 16.988], [10.329, 5.016, 22.994], [3.327, 6.383, 24.469], [1.581, 6.427, 22.511], [10.325, 8.827, 24.524], [3.326, 10.264, 22.999], [0.925, 7.475, 16.901], [6.826, 6.386, 24.468], [6.827, 8.828, 24.526], [8.578, 1.184, 22.516], [1.434, 1.522, 20.371], [1.578, 3.898, 22.707], [5.102, 8.283, 14.445], [3.328, 3.577, 24.524], [3.328, 5.016, 22.994], [8.576, 7.682, 24.096], [5.078, 2.432, 24.098], [3.329, 1.135, 24.469], [8.494, 3.24, 20.622], [1.573, 1.178, 22.519], [1.813, 0.49, 18.698], [1.021, 1.045, 15.956], [6.827, 10.27, 23.001], [8.657, 6.293, 20.064], [0.099, 10.277, 20.685], [7.051, 7.497, 20.441], [8.577, 2.432, 24.103], [10.433, 8.946, 18.12], [10.302, 5.238, 20.91], [6.831, 1.137, 24.476], [1.446, 3.16, 18.881], [4.695, 4.797, 18.732], [1.478, 6.496, 20.418], [2.838, 5.04, 15.195], [7.008, 6.527, 17.111], [2.316, 6.747, 15.492], [4.478, 10.01, 18.78], [6.22, 2.165, 15.758], [8.391, 9.48, 19.226], [6.363, 8.906, 19.343], [7.764, 0.476, 12.883], [6.635, 9.758, 17.552], [5.469, 3.121, 13.089], [4.679, 4.884, 15.193], [9.775, 1.457, 15.329], [9.028, 4.814, 15.402], [7.215, 9.861, 14.213], [3.792, 9.633, 13.971], [2.18, 8.247, 19.709], [9.82, 3.233, 16.053], [2.276, 8.877, 16.966], [4.07, 10.278, 15.843], [2.323, 0.263, 16.924], [8.998, 4.316, 18.908], [4.11, 0.918, 13.522], [10.24, 8.576, 15.565], [3.395, 2.426, 20.312]]}, "structure_after_r2SCAN": {"cell_angstrom": [10.5, 10.5, 30.0], "elements": "O O O O O O Si Si O Si Si O Si Si O O O Si O O O O O Si O Si O O O O O O Si O O Si Si Si O Si O O O O Si O O O Si O O Si Si Si O Si O O O Si O Si O O O Si O O O Si O O O Hf O Hf O O Hf O O O O O Hf Hf O O O O O O Hf O Hf O O O O Hf O O O O O O Hf Hf Hf Hf O O Hf O O O Hf Hf O O O Hf O O O Hf Hf Hf O Hf O O O Hf Hf O O Hf O O O O O Hf Ta Ga O O O O Ta Ga O O O Ga Ga O Ta O O O O Ta O O O O", "tags": "010010110101110000001111100001100101110110010101000011100010001111111111211221122212122212112112111122211112121122222122212122222121121112112111111111111111111111111111", "positions_angstrom": [[6.141, 8.973, 7.768], [10.394, 3.361, 12.631], [9.391, 1.949, 9.528], [10.166, 5.298, 6.722], [0.882, 7.788, 10.383], [6.963, 2.756, 8.88], [8.347, 3.192, 9.647], [9.981, 9.22, 19.636], [1.742, 6.793, 5.95], [4.761, 8.643, 10.79], [8.683, 5.002, 7.328], [8.927, 0.28, 11.577], [8.784, 3.342, 12.708], [3.49, 9.21, 19.78], [5.403, 3.307, 6.922], [3.148, 7.397, 8.126], [1.824, 9.548, 8.451], [3.17, 6.574, 6.722], [3.683, 3.306, 8.9], [4.172, 9.455, 9.517], [6.391, 8.564, 11.017], [8.275, 2.122, 13.672], [8.86, 7.339, 11.086], [3.414, 3.404, 10.5], [4.324, 7.096, 10.593], [0.199, 6.823, 6.472], [8.494, 9.266, 7.044], [4.538, 7.1, 5.993], [6.724, 8.22, 5.472], [3.863, 2.035, 11.204], [2.069, 4.463, 13.516], [7.877, 6.436, 7.106], [0.592, 8.653, 9.038], [1.885, 3.801, 10.929], [10.077, 9.801, 9.521], [9.031, 0.4, 10.008], [10.41, 7.317, 11.588], [6.749, 8.357, 14.357], [7.638, 0.006, 9.282], [7.318, 7.331, 11.569], [4.006, 9.182, 12.113], [3.407, 5.007, 6.973], [8.854, 4.558, 8.901], [0.391, 5.813, 11.968], [5.357, 8.448, 6.411], [8.243, 4.575, 13.684], [4.016, 9.436, 6.753], [7.414, 7.874, 15.782], [8.147, 7.855, 6.262], [7.968, 3.675, 6.642], [6.979, 1.038, 6.935], [7.304, 10.127, 7.755], [4.936, 1.735, 12.386], [5.177, 5.754, 10.369], [6.162, 0.841, 11.926], [4.506, 4.257, 7.889], [0.11, 7.644, 7.874], [5.345, 5.358, 8.802], [7.305, 7.37, 13.193], [3.329, 9.028, 8.201], [9.567, 7.525, 5.494], [6.842, 2.643, 7.27], [8.125, 3.452, 11.243], [5.783, 7.157, 18.246], [1.943, 9.386, 14.168], [0.284, 9.278, 14.112], [4.345, 4.59, 11.087], [5.382, 2.104, 18.481], [6.635, 5.956, 11.042], [1.088, 4.38, 12.208], [0.007, 8.241, 12.903], [10.069, 0.193, 13.959], [10.327, 3.63, 24.471], [0.212, 4.249, 17.712], [7.354, 5.031, 16.079], [10.325, 10.321, 22.945], [5.076, 9.203, 22.658], [7.06, 5.068, 20.721], [5.224, 6.12, 20.086], [5.075, 6.481, 22.459], [5.076, 3.951, 22.649], [6.824, 3.632, 24.468], [3.305, 10.423, 20.859], [8.575, 9.206, 22.652], [5.167, 1.376, 20.352], [6.826, 5.07, 22.939], [10.328, 6.437, 24.41], [10.323, 1.188, 24.422], [6.838, 2.356, 20.628], [1.575, 9.201, 22.654], [2.311, 4.192, 16.685], [10.12, 7.765, 20.366], [1.575, 7.729, 24.042], [4.654, 8.136, 20.209], [3.532, 3.287, 18.363], [8.576, 3.956, 22.656], [8.515, 7.016, 18.084], [3.263, 5.629, 20.743], [10.193, 2.384, 20.568], [5.477, 0.879, 16.898], [5.083, 1.23, 22.461], [8.576, 6.483, 22.456], [3.323, 8.877, 24.472], [6.36, 10.227, 20.684], [10.385, 5.748, 16.142], [8.798, 0.578, 16.527], [6.324, 3.784, 14.654], [1.576, 2.482, 24.047], [8.65, 9.262, 16.988], [5.075, 7.73, 24.045], [1.032, 6.057, 18.403], [3.573, 1.824, 16.914], [10.328, 5.068, 22.939], [3.326, 6.434, 24.414], [1.58, 6.478, 22.456], [10.324, 8.878, 24.469], [3.326, 10.315, 22.944], [0.961, 7.484, 16.852], [6.825, 6.438, 24.413], [6.826, 8.879, 24.471], [8.577, 1.236, 22.461], [1.446, 1.564, 20.314], [1.578, 3.949, 22.652], [5.125, 8.273, 14.368], [3.327, 3.628, 24.469], [3.327, 5.067, 22.939], [8.575, 7.733, 24.041], [5.077, 2.484, 24.043], [3.328, 1.186, 24.414], [8.502, 3.279, 20.572], [1.572, 1.229, 22.464], [1.872, 0.501, 18.665], [1.056, 1.032, 15.959], [6.826, 10.321, 22.946], [8.664, 6.338, 20.013], [0.121, 10.316, 20.623], [7.067, 7.544, 20.404], [8.576, 2.483, 24.048], [10.46, 8.968, 18.07], [10.301, 5.274, 20.86], [6.83, 1.188, 24.421], [1.462, 3.172, 18.823], [4.693, 4.808, 18.702], [1.488, 6.523, 20.365], [2.86, 5.038, 15.139], [7.032, 6.529, 17.068], [2.356, 6.744, 15.461], [4.486, 10.025, 18.712], [6.229, 2.2, 15.703], [8.416, 9.51, 19.179], [6.382, 8.94, 19.297], [7.705, 0.502, 12.851], [6.663, 9.772, 17.51], [5.468, 3.11, 13.055], [4.7, 4.881, 15.126], [9.825, 1.452, 15.318], [9.064, 4.817, 15.353], [7.24, 9.873, 14.201], [3.794, 9.628, 13.956], [2.196, 8.271, 19.673], [9.859, 3.236, 16.0], [2.332, 8.863, 16.95], [4.135, 10.249, 15.812], [2.378, 0.252, 16.895], [9.018, 4.357, 18.852], [4.065, 0.931, 13.529], [10.252, 8.576, 15.529], [3.408, 2.465, 20.251]]}, "run_times": ["melt and quench of 2 cells with the learned potential PET-MAD, 64 runs (168 atoms): 1,980 to 5,431 s each on 4 vCPUs (AMD EPYC, Intel Xeon).", "r²SCAN relaxation, 128 runs (168 atoms): 87 to 1,129 s each on 16 vCPUs (AMD EPYC, Intel Xeon).", "HSE06 single point, 4 runs (168 atoms): 411 to 964 s each on 16 vCPUs (AMD EPYC, Intel Xeon)."]}